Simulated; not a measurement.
{"formula": "MnRhCuSn", "space_group": "F-43m", "property": "magnetocrystalline anisotropy and orbital moments", "method": {"name": "r²SCAN with spin–orbit coupling, by second variation with a local stand-in for r²SCAN's exchange–correlation kernel in the spins' response", "program": "dft", "known_error": "We haven't tested its orbital moments against measurements."}, "notes": ["Orbital moments are means over a site's atoms, within atomic spheres, in second variation, and positive where parallel to the atom's spin.", "The finest k-mesh has 729 points, with 46 empty bands and a smearing of 0.1 eV.", "The remaining notes are on the crystal's structure and ground state.", "r²SCAN can give a metal moments that are too large, or that the real one lacks, and can choose the wrong order."], "structure": {"cell": {"a": 6.23}, "sites": [["Mn", "4a", 0, 0, 0], ["Rh", "4c", 0.25, 0.25, 0.25], ["Cu", "4d", 0.75, 0.75, 0.75], ["Sn", "4b", 0.5, 0.5, 0.5]], "relaxed_in": "r²SCAN", "starting_structure": "a calculated one from the Open Quantum Materials Database"}, "values": {"anisotropy_constant_MJ_per_m3": null, "spin_magnetisation_T": 0.81, "orbital_moments_μB": {"spins along a": {"Mn": 0.012, "Cu": 0.002}}}, "ground_state": {"method": "r²SCAN", "program": "dft", "energy_above_hull_meV_per_atom": 63, "magnetic_order": "ferromagnetic"}, "notes_on_the_results": {"notes": ["Spin–orbit coupling is added to the collinear state by second variation. In r²SCAN the spin moments within atomic spheres are Mn 3.98, Rh 0.18, Sn −0.03 μB.", "The crystal and its order are cubic, so to second order in the coupling no direction is favoured. The fourth-order constant that is left isn't calculated. In a metal it is usually some hundredths of a MJ/m³, but can be much more where an atom has a large orbital moment."]}, "run_times": {"this_property": ["r²SCAN single point with force-theorem magnetic anisotropy (4 atoms, 9×9×9 k-mesh, spin-polarised): 33 s on 4 vCPUs (Intel Xeon)."]}}